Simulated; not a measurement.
{"reaction": "[RuO₃(OH)(H₂O)] + e⁻ ⇌ [RuO₃(OH)(H₂O)]⁻", "what": "Reduction of Ru(VII) with only water's ligands, at a net charge of 0, to Ru(VI), with no proton", "about": "An equilibrium in water at 25 °C and infinite dilution, of the sort that decides what wet etches, cleans and polishes dissolve and keep in solution. A complex here has one central atom, and is given in its lowest form found, with whatever number of bound waters that has. Ions and ligands are crossed to fill series, so many of these species would really precipitate, polymerise or react further, or form too slowly to be seen, and none of that is considered.", "series": ["Reduction of M(VII) with only water's ligands, at a net charge of 0, to M(VI), with no proton", "Reduction of Ru(VII) with only water's ligands, at a net charge of q, to Ru(VI), with no proton"], "method": {"solvent": "There are two models of the water, both inside a continuum. The fuller one gives each solute 12 explicit outer waters, beyond any that are bound to its centre. The other has no outer waters. The continuum has no hydrogen bonds, and hydrates small or highly charged ions too weakly, so without outer waters a reaction that neutralises charge is often too favourable by many powers of ten.", "structures": "The learned potential OrbMol-v2, with a cheap continuum and corrections from DFT, searched the number of bound waters, the donors, the protons' places, the shape and the conformation. The lowest forms were then relaxed in B3LYP-D4 by PySCF, in C-PCM water with SMD's radii, with def2-SVP on H to F, def2-TZVP on heavier atoms (less the main groups' f functions), and diffuse functions on N, chalcogens and halogens. They were ranked by their free energy in ωB97M-V, the main method, less 8 kJ/mol for each bound water, which is our estimate of its gain from outer waters. The lowest was given outer waters, as were any close second and any likely form with one or two more bound waters, which may last only among outer ones. The lowest of those was then taken, by that method and the potential's vibrations, or by DFT's own where those were in doubt. It's used in every method. The model with no outer waters uses the form from which that cluster was begun, which needn't be its own lowest. Except under its clusters, a species is described below as it is with no outer waters.", "outer_waters": "The learned potential searched about 250 arrangements of the outer waters on that form, and B3LYP-D4 relaxed the whole of the likeliest cluster in which the solute keeps its protons and ligands. Its vibrations are from one-sided differences of DFT's forces, less the potential's estimate of their anharmonic error. A solute X has the chemical potential of X(H₂O)₁₂, less that of (H₂O)₁₂ at a twelfth of the liquid's concentration. One minimum so stands for the liquid's many arrangements. Bound waters may come off as it relaxes, which leaves more than 12 outer ones, and those further ones are subtracted at water's own chemical potential. The solute's conformation isn't searched again among the waters, so it may keep an inner hydrogen bond that they would really open. A free ligand, or an ion with only water's ligands, usually has the mean of two or three independent searches. Any CCSD(T) value with outer waters is ωB97M-V's, plus what CCSD(T) changes in the reaction without them, in which each proton is for this counted as H₃O⁺ less H₂O. There is none if a species has another form among the waters.", "free_energies": "All methods share the terms for nuclear motion: a rigid rotor with B3LYP-D4's unscaled harmonic vibrations, from differences of its forces, with Grimme's free-rotor entropy for modes under about 100 cm⁻¹. Small imaginary wavenumbers, which waters' nearly free turns often give, count as real. The terms include the spin's multiplicity and the symmetry number, which for a complex and its clusters is that of its donors on the nearest ideal polyhedron, halved if it's chiral and its ligand isn't. A linear complex has the whole molecule's, if that is larger. Other forms, conformers and orbital degeneracy aren't counted. Solutes are at 1 mol/L, and water is the pure liquid.", "stand_ins": "So it searched again, with a closed-shell element standing in for the centre, for the outer waters of [RuO₃(OH)(H₂O)], and for the forms and outer waters of [RuO₃(OH)(H₂O)]⁻. DFT relaxed both results with the real element, and the second was taken if it was clearly lower or a new form.", "energies": "Final energies are single points by PySCF, in the def2-TZVPD basis with density fitting, in SMD's continuum of water at 25 °C, with SMD18's radii for Br and I and at least 2 Å for each metal. Elements past Kr have def2's scalar-relativistic core potentials, and there is no other relativity, no spin–orbit coupling and no counterpoise correction. The second continuum is C-PCM, with 1.2 times the van der Waals radii (1.32 Å for H, and at least 2.4 Å for metals) and no surface tensions. The values in a vacuum are on the same structures. There most ions with two or more negative charges don't bind their last electrons, which only the basis holds in. Open shells are unrestricted. Several fillings of the centre's open shell were tried where its levels lie close.", "water": "With outer waters, a water molecule's chemical potential is the step from (H₂O)₁₂ to (H₂O)₁₃, by the means of about 16 searches of each. Without them, it's that of one molecule in the continuum, at 55.34 mol/L.", "protons": "With outer waters, the proton's chemical potential is calculated, as the step from (H₂O)₁₂ to H⁺(H₂O)₁₂. Without them it isn't calculated: its hydration free energy is −1112.5 kJ/mol, which Tissandier and colleagues derived from measurements (as given by Kelly, Cramer and Truhlar, J. Phys. Chem. B 111, 408).", "electrons": "The electron is at the standard hydrogen electrode, with H₂ gas at 1 bar calculated in the same method.", "properties": "Charges, spins and Wiberg's bond orders are of ωB97M-V's orbitals in SMD, in intrinsic atomic orbitals that are built on the free atoms' Hartree–Fock orbitals. The frontier levels are that calculation's too, where the lowest empty one is often a diffuse state, and the dipole is about the centre of mass.", "tests": "Of 464 species that were searched again with twice the starts, 13 came out over 14 kJ/mol lower with outer waters, which is 2.5 powers of ten in a constant, and 13 as much higher. The largest fall was 25 kJ/mol. Of 925 searches of outer waters on ions that had several, 1 ended over 25 kJ/mol above their middle one, or the lower of two. Such a stray is left out, but wouldn't be noticed in a complex with a ligand, which nearly always has only one. In 189 reactions with no outer waters, ωB97M-V/def2-QZVPPD was 2.9 kJ/mol from the main method on average (4.2% of their free energies' mean size). In 189 reactions with no outer waters, ωB97M-V by Psi4 was 0.9 kJ/mol from the main method on average (1.3% of their free energies' mean size).", "runs": "The runs below include those on rival forms, whose warnings needn't apply to the forms that are used."}, "doubts": ["Some of these results are doubtful; see the notes after them."], "results": [{"model": "with 12 outer waters", "equation": "[RuO₃(OH)(H₂O)] + e⁻ ⇌ [RuO₃(OH)(H₂O)]⁻", "known_error": "Against 76 potentials that were measured, or follow from measured constants, ωB97M-V's values with 12 outer waters were 0.20 V off on average (34% of their mean size), with a mean error of +0.12. The other methods' average misses were: PBE0-D3(BJ) 0.19, r²SCAN-D4 0.31, CCSD(T) 0.08 (on 12). Between like-charged cases that differ only in the ion or the ligand, the 104 changes were off by 35% of their measured mean size, and 96% of the 83 of 0.2 V or more had the right sign. Within one oxidation state, the 46 changes were off by 14% of their measured mean size, and 100% of the 35 of 0.2 V or more had the right sign. The check of ωB97M-V, whose marks were 0.3 V, 50% and 85%, was passed. For the 5 with this case's charges, the mean error was +0.05, with a standard deviation of 0.33. For the 47 with only water's ligands, the mean error was +0.14, with a standard deviation of 0.27. Too few have this ion to give an error for those.", "scatter": "Independent searches of one solute's outer waters scatter by about 6 kJ/mol, which here is a standard deviation of about 0.06 in the value.", "standard potential against the hydrogen electrode, in V": {"ωB97M-V": 1.55, "PBE0-D3(BJ)": 1.5, "r²SCAN-D4": 1.13}, "agreement": "The 3 methods agree in sign, and span 0.42, or 27% of ωB97M-V's value. They share the structures and the model of the water, whose errors aren't in that spread."}, {"model": "with no outer waters", "equation": "[RuO₃(OH)(H₂O)] + e⁻ ⇌ [RuO₃(OH)(H₂O)]⁻", "known_error": "Against 76 potentials that were measured, or follow from measured constants, ωB97M-V's values with no outer waters were 0.47 V off on average (83% of their mean size), with a mean error of +0.43. The other methods' average misses were: PBE0-D3(BJ) 0.36, r²SCAN-D4 0.27, LC-ωPBE-D3(BJ) 0.44, CCSD(T) 0.29 (on 12). Between like-charged cases that differ only in the ion or the ligand, the 104 changes were off by 29% of their measured mean size, and 99% of the 83 of 0.2 V or more had the right sign. Within one oxidation state, the 46 changes were off by 18% of their measured mean size, and 100% of the 35 of 0.2 V or more had the right sign. The check of ωB97M-V, whose marks were 0.3 V, 50% and 85%, was missed. For the 5 with this case's charges, the mean error was +0.32, with a standard deviation of 0.23. For the 47 with only water's ligands, the mean error was +0.43, with a standard deviation of 0.37. Too few have this ion to give an error for those.", "standard potential against the hydrogen electrode, in V": {"ωB97M-V": 1.56, "PBE0-D3(BJ)": 1.24, "r²SCAN-D4": 0.89, "LC-ωPBE-D3(BJ)": 1.45}, "agreement": "The 4 methods agree in sign, and span 0.67, or 43% of ωB97M-V's value. They share the structures and the model of the water, whose errors aren't in that spread.", "in_another_continuum": {"ωB97M-V in C-PCM": 1.44}}], "free_energy's_parts_kJ_per_mol, with H₂ as the reductant": {"ωB97M-V energy in a vacuum": 1234.0, "ωB97M-V SMD solvation": -250.2, "the protons' cited hydration": -1112.5, "B3LYP-D4 nuclear motion, with spin and symmetry": -21.5, "total with no outer waters": -150.2, "ωB97M-V change to the model with outer waters": 0.4, "total with 12 outer waters": -149.8}, "species": [{"species": "[RuO₃(OH)(H₂O)]", "spin": "doublet", "spins_tried": ["doublet"], "ωB97M-V_⟨S²⟩": 0.762, "coordination_number": 5, "shape": "trigonal bipyramidal", "opposite_each_other": ["H₂O and OH"], "bonds_to_the_centre": [{"donor": "O", "B3LYP-D4_lengths_Å": [1.691, 1.692, 1.733], "ωB97M-V_bond_orders": [1.39, 1.39, 1.3]}, {"donor": "OH", "B3LYP-D4_lengths_Å": [1.889], "ωB97M-V_bond_orders": [0.68]}, {"donor": "H₂O", "B3LYP-D4_lengths_Å": [2.287], "ωB97M-V_bond_orders": [0.17]}], "ωB97M-V_charges_e": {"Ru": 1.92, "O, on average": -0.56, "H₂O": 0.14, "OH": -0.36}, "ωB97M-V_spin_on_the_centre": 0.34, "most_positive_proton": {"on": "O", "ωB97M-V_charge_e": 0.436, "B3LYP-D4_bond_length_Å": 0.973}, "ωB97M-V_levels_eV": {"highest filled": -10.285, "lowest empty": -2.412}, "ωB97M-V_dipole_D": 5.15, "ωB97M-V_SMD_solvation_energy_kJ_per_mol": -78.2, "B3LYP-D4_zero_point_energy_kJ_per_mol": 124.7, "symmetry_number": 3, "searched": {"relaxations by the learned potential": 396, "constitutions ranked by DFT": 13, "forms that DFT began to relax": 12}, "other_forms": [{"form": "[RuO₃(OH)]", "spin": "doublet", "shape": "tetrahedral", "donors": {"OH": 1, "O": 3}, "free_energy_above_it_with_no_outer_waters_kJ_per_mol": {"ωB97M-V": -4.1, "PBE0-D3(BJ)": -5.1, "r²SCAN-D4": 3.6, "LC-ωPBE-D3(BJ)": -7.1}}], "B3LYP-D4_harmonic_wavenumbers_cm⁻¹": "131 168 176 197 249 268 284 295 330 340 591 623 726 841 864 920 1007 1594 3721 3724 3800", "B3LYP-D4_atoms_Å": "Ru 0.000 0.000 0.000; O -0.517 0.110 1.607; O 0.379 -1.618 -0.493; O 2.047 0.051 1.020; O 0.735 1.186 -0.956; O -1.704 0.031 -0.816; H 2.762 -0.138 0.388; H 2.119 -0.639 1.703; H -1.887 -0.812 -1.270", "forms_compared_with_outer_waters": {"about": "Each is from its own search, and as DFT left it. Their free energies are by ωB97M-V and the learned potential's vibrations, and are unsure by about 10 kJ/mol. ", "forms": [{"form": "[RuO₃(OH)(H₂O)]", "spin": "doublet", "shape": "trigonal bipyramidal", "donors": {"O": 3, "H₂O": 1, "OH": 1}, "free_energy_kJ_per_mol": 0}, {"form": "[RuO₃(OH)]", "spin": "doublet", "shape": "tetrahedral", "donors": {"OH": 1, "O": 3}}]}, "its_clusters_with_outer_waters": [{"hydrogen_bonds_given_to_the_outer_waters": 3, "hydrogen_bonds_taken_from_them": 2, "ωB97M-V_charge_on_them_e": 0.16, "B3LYP-D4_bonds_to_the_centre_Å": {"O": [1.69, 1.71, 1.726], "OH": [1.935], "H₂O": [2.164]}, "ωB97M-V_chemical_potential_less_that_with_no_outer_waters_kJ_per_mol": -7.6}, {"hydrogen_bonds_given_to_the_outer_waters": 3, "hydrogen_bonds_taken_from_them": 2, "ωB97M-V_charge_on_them_e": 0.16, "B3LYP-D4_bonds_to_the_centre_Å": {"O": [1.686, 1.707, 1.73], "OH": [1.913], "H₂O": [2.198]}, "ωB97M-V_chemical_potential_less_that_with_no_outer_waters_kJ_per_mol": 6.7}], "the_first_cluster's_B3LYP-D4_atoms_Å": "Ru 0.000 0.000 0.000; O -0.686 1.495 0.522; O -0.085 -1.404 0.936; O 1.697 0.490 1.250; O 1.041 0.212 -1.339; O -1.547 -0.400 -1.092; H 2.214 1.250 0.819; H 2.327 -0.292 1.240; H -1.288 -1.072 -1.787; O -3.659 -1.293 0.433; H -2.923 -0.967 -0.136; H -4.443 -1.252 -0.134; O 3.297 -1.623 1.077; H 4.163 -1.503 1.495; H 3.483 -1.685 0.106; O 0.159 2.844 -3.236; H -0.021 3.527 -3.900; H -0.729 2.449 -3.018; O 3.041 2.386 0.054; H 2.367 3.018 -0.311; H 3.418 1.934 -0.735; O 2.099 1.139 -4.110; H 2.361 1.443 -4.992; H 1.367 1.744 -3.823; O 1.776 -1.626 -3.763; H 2.404 -1.761 -3.021; H 1.833 -0.660 -3.940; O -2.233 1.799 -2.536; H -2.761 1.487 -3.287; H -2.029 0.985 -2.009; O 1.138 4.058 -0.923; H 1.521 4.918 -1.205; H 0.783 3.648 -1.745; O -0.754 -2.188 -2.928; H 0.166 -1.974 -3.242; H -1.300 -2.199 -3.728; O 3.685 -1.664 -1.640; H 3.907 -0.716 -1.827; H 4.473 -2.167 -1.897; O 4.013 0.998 -2.169; H 4.868 1.301 -2.510; H 3.369 1.114 -2.915; O 2.259 6.527 -1.617; H 1.827 6.945 -2.379; H 3.188 6.444 -1.884"}, {"species": "[RuO₃(OH)(H₂O)]⁻", "spin": "triplet", "spins_tried": ["triplet", "singlet"], "ωB97M-V_⟨S²⟩": 2.013, "coordination_number": 5, "shape": "trigonal bipyramidal", "opposite_each_other": ["H₂O and OH"], "bonds_to_the_centre": [{"donor": "O", "B3LYP-D4_lengths_Å": [1.746, 1.746, 1.747], "ωB97M-V_bond_orders": [1.25, 1.25, 1.26]}, {"donor": "OH", "B3LYP-D4_lengths_Å": [1.966], "ωB97M-V_bond_orders": [0.56]}, {"donor": "H₂O", "B3LYP-D4_lengths_Å": [2.252], "ωB97M-V_bond_orders": [0.19]}], "ωB97M-V_charges_e": {"Ru": 1.79, "O, on average": -0.8, "H₂O": 0.13, "OH": -0.53}, "ωB97M-V_spin_on_the_centre": 1.06, "most_positive_proton": {"on": "O", "ωB97M-V_charge_e": 0.432, "B3LYP-D4_bond_length_Å": 0.973}, "ωB97M-V_levels_eV": {"highest filled": -9.018, "lowest empty": -0.591}, "ωB97M-V_dipole_D": 7.52, "ωB97M-V_SMD_solvation_energy_kJ_per_mol": -328.4, "B3LYP-D4_zero_point_energy_kJ_per_mol": 121.7, "symmetry_number": 3, "searched": {"relaxations by the learned potential": 1188, "constitutions ranked by DFT": 41, "forms that DFT began to relax": 31}, "other_forms": [{"form": "[RuO₂(OH)₃]⁻", "spin": "triplet", "shape": "trigonal bipyramidal", "donors": {"O": 2, "OH": 3}, "free_energy_above_it_with_no_outer_waters_kJ_per_mol": {"ωB97M-V": 5.6, "PBE0-D3(BJ)": 6.0, "r²SCAN-D4": 4.1, "LC-ωPBE-D3(BJ)": 1.9}}, {"form": "[RuO₂(OH)₃]⁻", "spin": "singlet", "shape": "trigonal bipyramidal", "donors": {"O": 2, "OH": 3}, "free_energy_above_it_with_no_outer_waters_kJ_per_mol": {"ωB97M-V": 10.5, "PBE0-D3(BJ)": 17.3, "r²SCAN-D4": 13.0, "LC-ωPBE-D3(BJ)": 17.9}}], "B3LYP-D4_harmonic_wavenumbers_cm⁻¹": "62i 139 181 182 267 273 274 281 300 303 546 555 647 828 831 860 953 1574 3718 3772 3794", "B3LYP-D4_atoms_Å": "Ru 0.000 0.000 0.000; O -1.041 0.895 1.080; O 1.580 -0.487 0.561; O 0.942 1.979 -0.517; O -0.409 -0.142 -1.692; O -0.847 -1.739 0.354; H -0.772 -1.928 1.302; H 1.873 1.988 -0.234; H 0.516 2.693 -0.010", "forms_compared_with_outer_waters": {"about": "Each is from its own search, and as DFT left it. Their free energies are by ωB97M-V and B3LYP-D4's vibrations, since the learned potential's were in doubt here.", "forms": [{"form": "[RuO₃(OH)(H₂O)]⁻", "spin": "triplet", "shape": "trigonal bipyramidal", "donors": {"O": 3, "H₂O": 1, "OH": 1}, "free_energy_kJ_per_mol": 0}, {"form": "[RuO₂(OH)₃]⁻", "spin": "triplet", "shape": "trigonal bipyramidal", "donors": {"O": 2, "OH": 3}, "free_energy_kJ_per_mol": 16}, {"form": "[RuO₂(OH)₃]⁻", "spin": "singlet", "shape": "trigonal bipyramidal", "donors": {"O": 2, "OH": 3}, "free_energy_kJ_per_mol": 20}]}, "its_clusters_with_outer_waters": [{"hydrogen_bonds_given_to_the_outer_waters": 3, "hydrogen_bonds_taken_from_them": 6, "ωB97M-V_charge_on_them_e": -0.21, "B3LYP-D4_bonds_to_the_centre_Å": {"O": [1.734, 1.742, 1.768], "OH": [1.988], "H₂O": [2.165]}, "ωB97M-V_chemical_potential_less_that_with_no_outer_waters_kJ_per_mol": -9.9}, {"hydrogen_bonds_given_to_the_outer_waters": 3, "hydrogen_bonds_taken_from_them": 7, "ωB97M-V_charge_on_them_e": -0.25, "B3LYP-D4_bonds_to_the_centre_Å": {"O": [1.739, 1.74, 1.764], "OH": [1.972], "H₂O": [2.187]}, "ωB97M-V_chemical_potential_less_that_with_no_outer_waters_kJ_per_mol": -4.2}], "the_first_cluster's_B3LYP-D4_atoms_Å": "Ru 0.000 0.000 0.000; O -0.369 1.075 1.354; O 1.608 -0.651 -0.165; O 0.680 1.727 -1.114; O -1.160 -0.275 -1.259; O -0.683 -1.604 0.956; H -0.220 -1.691 1.810; H 1.134 2.335 -0.477; H -0.115 2.249 -1.440; O 0.377 -1.713 3.808; H -0.370 -1.072 3.853; H -0.016 -2.616 3.845; O 3.281 -6.625 1.189; H 2.637 -5.893 1.351; H 3.120 -7.257 1.905; O 1.527 3.090 1.104; H 0.828 2.491 1.451; H 1.155 3.983 1.179; O 2.526 -2.056 2.094; H 2.277 -1.565 1.281; H 1.814 -1.825 2.735; O 1.497 -4.578 1.617; H 0.908 -4.418 0.839; H 1.941 -3.706 1.767; O -3.202 -1.320 1.766; H -3.613 -2.191 1.864; H -2.285 -1.485 1.402; O -2.588 2.649 0.619; H -3.293 1.964 0.517; H -1.816 2.145 0.955; O -1.504 3.050 -1.829; H -1.978 2.978 -0.956; H -1.363 3.998 -1.969; O -0.221 -3.863 -0.411; H -1.044 -4.375 -0.406; H -0.441 -3.014 0.063; O -1.657 0.188 3.616; H -2.353 -0.353 3.189; H -1.187 0.578 2.841; O -4.451 0.632 0.318; H -4.053 -0.110 0.839; H -5.291 0.827 0.759; O -0.385 -4.377 3.633; H -1.253 -4.500 3.218; H 0.268 -4.528 2.904"}], "notes_on_the_results": {"doubts": ["[RuO₃(OH)(H₂O)]: In a cluster with outer waters: Its ⟨S²⟩ is 1.04 in ωB97M-V, against a pure state's 0.75.", "[RuO₃(OH)(H₂O)]: In a cluster with outer waters: Its ⟨S²⟩ is 0.95 in ωB97M-V, against a pure state's 0.75."]}, "run_times": ["a search by a learned potential (OrbMol-v2, with a cheap continuum), with single points by B3LYP-D4 in C-PCM water in PySCF, 4 runs (3 to 12 atoms): 18 to 145 s each on 8 vCPUs (AMD EPYC).", "relaxation of the likeliest forms by B3LYP-D4 in C-PCM water, in PySCF, 7 runs (9 to 12 atoms): 97 to 550 s each on 8 vCPUs (AMD EPYC, Intel Xeon).", "a search by a learned potential (OrbMol-v2, with a cheap continuum), with single points and forces by B3LYP-D4 in C-PCM water in PySCF, 5 runs (12 atoms): 98 to 156 s each on 8 vCPUs (AMD EPYC, Intel Xeon).", "relaxation of the likeliest forms by B3LYP-D4 in C-PCM water, in PySCF, 3 runs (3 to 9 atoms): 17 to 330 s each on 4 vCPUs (AMD EPYC, Intel Xeon).", "vibrations by B3LYP-D4 in C-PCM water, in PySCF, 7 runs (2 to 9 atoms): 5 to 272 s each on 4 vCPUs (AMD EPYC, Intel Xeon).", "def2-TZVPD single points in PySCF, in four functionals in SMD water, and in ωB97M-V also in C-PCM and a vacuum, 13 runs (2 to 12 atoms): 5 to 493 s each on 4 vCPUs (AMD EPYC, Intel Xeon).", "a search of outer waters by a learned potential (OrbMol-v2, with a cheap continuum), 10 runs (42 to 45 atoms): 621 to 1,023 s each on 32 vCPUs (AMD EPYC).", "relaxation with outer waters by B3LYP-D4 in C-PCM water, in PySCF, 20 runs (42 to 45 atoms): 754 to 6,299 s each on 16 vCPUs (AMD EPYC, Intel Xeon).", "a search of outer waters by a learned potential (OrbMol-v2, with a cheap continuum), with a closed-shell stand-in for the centre, 10 runs (42 to 45 atoms): 697 to 1,350 s each on 32 vCPUs (AMD EPYC, Intel Xeon).", "def2-TZVPD single points in PySCF, in three functionals in SMD water, 10 runs (42 to 45 atoms): 931 to 1,453 s each on 16 vCPUs (AMD EPYC, Intel Xeon).", "vibrations with outer waters by B3LYP-D4 in C-PCM water, in PySCF, 14 runs (45 atoms): 1,452 to 3,605 s each on 32 vCPUs (AMD EPYC, Intel Xeon).", "a search by a learned potential (OrbMol-v2, with a cheap continuum and a closed-shell stand-in for the centre), with single points and forces by B3LYP-D4 in C-PCM water in PySCF, 4 runs (12 atoms): 100 to 107 s each on 8 vCPUs (AMD EPYC).", "a search for forms with more bound waters by a learned potential (OrbMol-v2, with a cheap continuum), with single points by B3LYP-D4 in C-PCM water in PySCF (12 atoms): 37 s on 8 vCPUs (Intel Xeon).", "relaxation by B3LYP-D4 in C-PCM water, in PySCF (2 atoms): 17 s on 4 vCPUs (AMD EPYC)."]}